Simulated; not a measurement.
{"formula": "Sr2CoO4", "space_group": "I4/mmm", "property": "phonon spectrum", "method": {"name": "harmonic phonons by finite displacements in r²SCAN+U", "program": "Our DFT code for the forces and phonopy 4.13 for the interpolation, with our own scripts for the force constants and sums", "known_error": "In our tests of r²SCAN, 11 of 136 crystals with a measured structure had an imaginary mode, and in 7 crystals whose lowest mode was at 20i to 73i cm⁻¹, VASP's lay within 9 cm⁻¹ of it."}, "notes": ["The force constants are from frozen waves at 10 distinct wavevectors, on a superlattice that is at least 10 Å across.", "The electrons are smeared by 0.15 eV, which weakens any anomaly that comes from the Fermi surface.", "The zone's boundary is listed only where a wave doubles the cell.", "r²SCAN can invent an imaginary mode in a magnetic metal: in our test it gave a stable ferromagnet (hcp Co) a large one, in two programs.", "The k-points can move a metal's low modes far: in our tests a denser mesh raised one by half in one metal, and made a large imaginary one real in another.", "The dispersion's lines are in the reciprocal axes of the conventional cell, and run from Γ up to the wave that doubles the primitive cell. A point with * is interpolated, which is least sure for the lowest branches, and can make a real mode imaginary.", "A negative frequency is an imaginary one.", "Wavevectors q are in the reciprocal axes of the conventional cell.", "The remaining notes are on the crystal's structure and ground state.", "A real form can lie above another if it is made at high pressure or temperature. DFT can also misrank two forms, as r²SCAN puts rutile above anatase, and hcp Co above bcc.", "r²SCAN+U can choose the wrong magnetic order, or give one to a crystal that really has none."], "caution": "Some of these results are doubtful; see the notes after them.", "structure": {"cell": {"a": 3.884, "c": 12.194}, "sites": [["Sr", "4e", 0, 0, 0.3605], ["Co", "2a", 0, 0, 0], ["O", "4c", 0, 0.5, 0], ["O", "4e", 0, 0, 0.155]], "relaxed_in": "r²SCAN+U (U = 2.3 eV on Co)", "starting_structure": "a calculated one from the Materials Project"}, "values": {"has_imaginary_modes": true, "most_imaginary_frequency_cm-1": -266, "most_imaginary_at": "q = (1/2, 1/2, 0)", "highest_frequency_cm-1": 597, "optical_frequencies_at_gamma_cm-1": [124, 124, 167, 167, 207, 215, 236, 236, 269, 269, 328, 328, 336, 400, 477, 513, 541, 541], "frequencies_at_zone_boundary_cm-1": {"q = (1/2, 1/2, 0)": [-266, -247, 116, 125, 128, 146, 149, 171, 182, 189, 219, 242, 258, 272, 346, 376, 382, 386, 391, 433, 473], "q = (1/2, 0, 1/2)": [-256, 107, 113, 113, 129, 160, 172, 177, 179, 232, 268, 268, 271, 308, 309, 365, 372, 405, 446, 505, 535], "q = (0, 0, 1)": [67, 67, 107, 107, 141, 169, 169, 177, 199, 248, 248, 254, 254, 328, 328, 336, 360, 434, 541, 541, 583]}, "dispersion_cm-1": {"(ζ, 0, 0)": {"ζ = 0": [0, 0, 0, 124, 124, 167, 167, 207, 215, 236, 236, 269, 269, 328, 328, 336, 400, 477, 513, 541, 541], "ζ = 1/4*": [73, 80, 107, 120, 125, 161, 195, 206, 217, 244, 253, 270, 289, 328, 356, 358, 401, 426, 481, 509, 593], "ζ = 1/2": [-254, 107, 111, 113, 138, 146, 177, 180, 180, 232, 267, 268, 268, 308, 309, 365, 367, 417, 445, 503, 535], "ζ = 3/4*": [95, 97, 104, 109, 155, 171, 187, 190, 205, 235, 258, 261, 291, 325, 340, 357, 392, 429, 457, 552, 597], "ζ = 1": [67, 67, 107, 107, 141, 169, 169, 177, 199, 248, 248, 254, 254, 328, 328, 336, 360, 434, 541, 541, 583]}, "(ζ, ζ, 0)": {"ζ = 0": [0, 0, 0, 124, 124, 167, 167, 207, 215, 236, 236, 269, 269, 328, 328, 336, 400, 477, 513, 541, 541], "ζ = 1/8*": [49, 61, 90, 119, 129, 175, 182, 213, 220, 250, 256, 269, 269, 324, 351, 353, 399, 476, 478, 551, 582], "ζ = 1/4": [88, 93, 122, 130, 135, 177, 199, 204, 226, 242, 260, 263, 318, 335, 375, 375, 396, 449, 479, 498, 547], "ζ = 3/8*": [95, 110, 130, 139, 139, 148, 172, 184, 204, 218, 218, 258, 293, 320, 359, 362, 364, 387, 390, 453, 475], "ζ = 1/2": [-266, -247, 116, 125, 128, 146, 149, 171, 182, 189, 219, 242, 258, 272, 346, 376, 382, 386, 391, 433, 473]}, "(0, 0, ζ)": {"ζ = 0": [0, 0, 0, 124, 124, 167, 167, 207, 215, 236, 236, 269, 269, 328, 328, 336, 400, 477, 513, 541, 541], "ζ = 1/4*": [22, 22, 44, 122, 122, 167, 167, 203, 216, 237, 237, 268, 268, 328, 328, 336, 392, 466, 532, 541, 541], "ζ = 1/2": [43, 43, 86, 117, 117, 168, 168, 194, 214, 240, 240, 264, 264, 328, 328, 336, 375, 451, 541, 541, 559], "ζ = 3/4*": [59, 59, 111, 111, 122, 169, 169, 183, 206, 245, 245, 258, 258, 328, 328, 336, 363, 439, 541, 541, 577], "ζ = 1": [67, 67, 107, 107, 141, 169, 169, 177, 199, 248, 248, 254, 254, 328, 328, 336, 360, 434, 541, 541, 583]}}, "density_of_states": {"bin_width_cm-1": 40, "percent_of_modes": [0, 2, 11, 11, 13, 9, 12, 4, 9, 10, 6, 3, 4, 3, 2], "percent_imaginary": 1.3}, "mean_frequency_cm-1": null, "zero_point_energy_meV_per_atom": null, "vibrational_entropy_J_per_K_mol_atoms": null, "isochoric_heat_capacity_J_per_K_mol_atoms": null}, "ground_state": {"method": "r²SCAN+U", "program": "our DFT code", "energy_above_hull_meV_per_atom": 11, "magnetic_order": "ferromagnetic", "kind_of_order_is_decided_in_this_method": false}, "notes_on_the_results": {"notes": ["The imaginary modes weren't calculated again with more k-points, although too few can make one where the bands are steep.", "There are imaginary modes at 4 of the 10 wavevectors that were calculated. The lowest calculated mode is 266i cm⁻¹ at q = (1/2, 1/2, 0). It has 100% of its kinetic energy on O, and moves the atoms mostly perpendicular to c. O moves furthest. So the crystal, as calculated, would distort at 0 K.", "The sums over the modes don't count as values, since they need every mode to be real. With every imaginary mode, which is 1.3% of all, taken as a real one of the same size, the sums over the zone give a mean frequency of 270 cm⁻¹, a zero-point energy of 50.2 meV per atom, and at 298 K an entropy of 23.7 and a heat capacity of 21.3 J/(K·mol of atoms).", "It's calculated as a metal, without LO–TO splitting, so if the real crystal has a gap, the top of each band of modes may be too low.", "The forces are those of its calculated ferromagnetic order at 0 K.", "The remaining notes are on the crystal's structure and ground state.", "Another structure of this formula, one from the Materials Project in space group C2/m, lies 11 meV per atom below the crystal.", "The magnetic order is undecided, since the lowest states are too close to rank with confidence.", "The Co ions lie on a symmetry axis and, by a rough count from the net moment, may have their d level partly filled, and no run started from a Jahn–Teller distortion that alternates from ion to ion. So r²SCAN+U could have missed a gap that needs such a distortion, or an order of the orbitals or charges.", "The crystal comes out as a metal with its U, which suits insulators: a U favours moments, and an order of charges or orbitals that would open a gap can be missed."]}, "run_times": {"this_property": ["Our DFT code, r²SCAN+U single point (7 atoms, 1,024 k-points, spin-polarised): 20 s on 4 vCPUs (AMD EPYC).", "Our DFT code, r²SCAN+U single point, 48 runs (spin-polarised): from 36 s (7 atoms, 1,024 k-points) to 7.8 min (28 atoms, 256 k-points) on 16 vCPUs, summing to 2.2 h.", "phonopy, phonon spectrum and thermal properties from given force constants (7 atoms): 2 s on 4 vCPUs (AMD EPYC).", "phonopy, phonon density of states from given force constants (7 atoms): 2 s on 4 vCPUs (AMD EPYC).", "phonopy, phonon dispersion from given force constants (7 atoms): 2 s on 4 vCPUs (AMD EPYC).", "Together these used 36 vCPU-hours."]}}